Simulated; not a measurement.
{"formula": "Rb2NaPdF6", "space_group": "I4/mmm", "property": "magnetic ground state among collinear orders", "method": {"name": "r²SCAN", "program": "dft", "known_error": "On insulators without a U in our tests, it told rightly whether a magnet has a net moment or is an antiferromagnet in 124 of 135, missed measured ordered moments by 0.4 μB on average, and gave an order to 9 of 22 that really have none. Its competing phases and elements may have used any of our builds. Put on one zero, their energies agreed within 0.13 meV per atom in nine of ten, but about one magnetic run in fifty ended in another state."}, "notes": ["The moments are spins alone, and a site's is that within a sphere whose radius is about 0.4 of its atom's shortest bond.", "A label such as F1 counts that element's sites, in the structure's order."], "caution": "Some of these results are doubtful; see the notes after them.", "values": {"magnetic_order": "antiferromagnetic", "kind_of_order_is_decided_in_this_method": false, "net_moment_μB_per_formula_unit": 0.0, "site_moments_μB": {"Pd": [0.61, -0.61], "F1": [0.12, -0.12]}, "list_of_orders": [{"order": "the ground state's order (spins opposed in none of the Pd–Pd pairs at 5.96 Å and all at 6.09 Å)", "energy_meV_per_magnetic_atom": -0.7}, {"order": "spins opposed in half of the Pd–Pd pairs at 5.96 Å and half at 6.09 Å", "energy_meV_per_magnetic_atom": -0.6}, {"order": "spins opposed in all of the Pd–Pd pairs at 5.96 Å and half at 6.09 Å", "energy_meV_per_magnetic_atom": -0.5}, {"order": "parallel spins", "energy_meV_per_magnetic_atom": 0}]}, "structure": {"cell": {"a": 5.956, "c": 8.809}, "sites": [["Rb", "4d", 0, 0.5, 0.25], ["Na", "2a", 0, 0, 0], ["Pd", "2b", 0, 0, 0.5], ["F", "4e", 0, 0, 0.2527], ["F", "8h", 0.2669, 0.2669, 0]], "relaxed_in": "r²SCAN", "starting_structure": "a calculated one from the Materials Project"}, "ground_state": {"method": "r²SCAN", "program": "dft", "energy_above_hull_meV_per_atom": 0}, "notes_on_the_results": {"notes": ["By their coarse meshes of k-points, the list's energies can be several meV off.", "The lowest orders that were compared lie within 1 meV per magnetic atom of each other, so in this method the crystal would order only below about 10 K, if at all, unless other pairs of spins couple more strongly.", "Learned potentials relaxed some other structures of this formula and put them higher, and DFT didn't calculate them, so one may still be lower.", "The magnetic order is undecided, since the lowest states are too close to rank with confidence. One of them has a net moment of 1.0 μB per formula unit, and the values are for another. Spins are parallel out to 5.96 Å, and opposed in all of the Pd–Pd pairs at 6.09 Å and in none at 8.42 Å. The spins form alternating (001) layers, 4.4 Å apart.", "This is the lowest state found from five collinear starts. The list's distances and energies, per Pd, are from rougher runs with fewer k-points, on the structure relaxed from parallel spins. With the full k-points, and relaxed only where that promised a gain, this state lies 0.7 meV per Pd below parallel spins. Relaxing this order promised next to no gain, so its structure is the one to which the parallel start relaxed. In the rougher runs, an opposed order at −0.5 meV per Pd has a gap in r²SCAN that is 0.14 eV wider than parallel spins'. The list leaves out the state without moments, which lies at +387.", "Without a U, the gap in r²SCAN of a compound with moments on an open d shell can be several times too narrow."]}}